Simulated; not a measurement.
{"formula": "C22H28CuN2O10", "space_group": "P-1", "property": "magnetic ground state among collinear orders", "method": {"name": "r²SCAN+rVV10", "program": "dft", "known_error": "On insulators without a U in our tests, it told rightly whether a magnet has a net moment or is an antiferromagnet in 124 of 135, missed measured ordered moments by 0.4 μB on average, and gave an order to 9 of 22 that really have none. Its competing phases and elements may have used any of our builds. Put on one zero, their energies agreed within 0.13 meV per atom in nine of ten, but about one magnetic run in fifty ended in another state."}, "notes": ["The moments are spins alone, and a site's is that within a sphere whose radius is about 0.4 of its atom's shortest bond.", "A label such as O1 counts that element's sites, in the structure's order.", "r²SCAN binds monovalent Cu in oxides too weakly against divalent Cu and the metal, by about 0.1 eV for each Cu atom in our test against measurement. So it makes Cu₂O unstable against CuO and Cu, though the real one is stable.", "Without a U, the gap in r²SCAN+rVV10 of a compound with moments on an open d shell can be several times too narrow."], "caution": "Some of these results are doubtful; see the notes after them.", "structure": {"cell": {"a": 7.589, "b": 8.133, "c": 9.216, "alpha": 85.28, "beta": 89.02, "gamma": 79.92}, "sites": [["N", "2i", 0.3308, 0.5229, 0.8794], ["H", "2i", 0.019, 0.4699, 0.3084], ["H", "2i", 0.067, 0.2746, 0.2342], ["H", "2i", 0.1813, 0.4126, 0.0372], ["H", "2i", 0.2193, 0.3035, 0.8785], ["H", "2i", 0.227, 0.3352, 0.3489], ["H", "2i", 0.2349, 0.1827, 0.5872], ["H", "2i", 0.2959, 0.777, 0.8391], ["H", "2i", 0.3969, 0.2932, 1.0026], ["H", "2i", 0.425, 0.4287, 0.682], ["H", "2i", 0.4071, 0.5701, 0.186], ["H", "2i", 0.4953, 0.0465, 0.3215], ["H", "2i", 0.4375, 0.1456, 0.7504], ["H", "2i", 0.4869, 0.6205, 0.7174], ["H", "2i", 0.5283, 0.0368, 0.128], ["Cu", "1a", 0, 0, 0], ["C", "2i", -0.0007, 0.1156, 0.6993], ["C", "2i", 0.0036, 0.2601, 0.4593], ["C", "2i", 0.0848, 0.3396, 0.3308], ["C", "2i", 0.092, 0.1876, 0.5801], ["C", "2i", 0.1892, 0.8822, 0.3163], ["C", "2i", 0.2481, 0.6763, 0.9072], ["C", "2i", 0.2775, 0.8081, 0.4491], ["C", "2i", 0.2794, 0.3746, 0.9538], ["C", "2i", 0.2896, 0.9605, 0.2055], ["C", "2i", 0.4671, 0.4991, 0.7675], ["C", "2i", 0.48, 0.9771, 0.2271], ["O", "2i", 0.0922, 0.052, 0.8097], ["O", "2i", 0.1279, 0.7063, 0.9985], ["O", "2i", 0.1738, 0.7345, 0.5556], ["O", "2i", 0.2248, 0.0218, 0.0841], ["O", "2i", 0.4331, 0.7976, 0.4836]], "relaxed_in": "r²SCAN+rVV10", "starting_structure": "a measured one from the Crystallography Open Database"}, "values": {"magnetic_order": "ferromagnetic", "kind_of_order_is_decided_in_this_method": false, "net_moment_μB_per_formula_unit": 1.0, "magnetisation_T": 0.021, "site_moments_μB": {"Cu": 0.68, "O1": 0.05, "O4": 0.05}, "list_of_orders": [{"order": "spins opposed in all of the Cu–Cu pairs at 7.59 Å, all at 8.13 Å and all at 9.22 Å", "energy_meV_per_magnetic_atom": -0.2}, {"order": "spins opposed in all of the Cu–Cu pairs at 7.59 Å, all at 8.13 Å and none at 9.22 Å", "energy_meV_per_magnetic_atom": -0.2}, {"order": "spins opposed in all of the Cu–Cu pairs at 7.59 Å, none at 8.13 Å and all at 9.22 Å", "energy_meV_per_magnetic_atom": -0.2}, {"order": "spins opposed in all of the Cu–Cu pairs at 7.59 Å, none at 8.13 Å and none at 9.22 Å", "energy_meV_per_magnetic_atom": -0.2}, {"order": "parallel spins", "energy_meV_per_magnetic_atom": 0}]}, "ground_state": {"method": "r²SCAN+rVV10", "program": "dft", "energy_above_hull_meV_per_atom": 193}, "notes_on_the_results": {"notes": ["By their coarse meshes of k-points, the list's energies can be several meV off.", "Its volume ends 7% smaller than in the measured structure from which it began. The calculation leaves out thermal and zero-point expansion.", "The magnetic order is undecided, since the lowest states are too close to rank with confidence. One of them has opposed spins and no net moment, and the values are for another. The spins lie 7.6 Å or more apart and hardly couple, so they would be paramagnetic at all but the lowest temperatures.", "No state is clearly lower than this one, of those found from nine collinear starts. The list's distances and energies, per Cu, are from rougher runs with fewer k-points, on the structure relaxed from parallel spins. With the full k-points, and relaxed only where that promised a gain, the best other state lies 0.2 meV per Cu lower. That is so slight that parallel spins are shown by convention. The list leaves out further states, from 0.0 up."]}}